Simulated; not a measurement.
{"formula": "AgClF", "space_group": "C2/c", "property": "refractive index and optical absorption", "method": {"name": "r²SCAN by independent particles, moved to HSE06's gap, without excitons, local fields, phonons or spin–orbit coupling", "program": "dft", "known_error": "We have no test on magnets, and in our tests on 54 other crystals with direct gaps over 1.2 eV, it missed the refractive index measured below the gap by 3% on average."}, "notes": ["The onsets share the error of HSE06's gap. We have no test on such magnets, and in our tests on 44 magnetic insulators of 3d metals HSE06 missed the measured gap by 0.7 eV on average.", "The remaining notes are on the crystal's structure and ground state.", "r²SCAN can choose the wrong magnetic order, or give one to a crystal that really has none."], "caution": "Some of these results are doubtful; see the notes after them.", "values": {"refractive_index_at_long_wavelengths": 3.39, "electronic_permittivity": 12.1, "refractive_index_at_589_nm": 2.28, "refractive_index_at_589_nm_by_polarisation": {"along b": 1.88, "along a": 2.27, "perpendicular to the ab plane": 2.7}, "birefringence_at_long_wavelengths": 1.607, "birefringence_at_589_nm": 0.817, "abbe_number": null, "onset_of_direct_absorption_at_1_per_μm_eV": 1.67, "onset_above_band_gap_eV": 0.02, "onset_of_direct_absorption_at_10_per_μm_eV": 1.8, "direct_absorption_at_589_nm_per_μm": 94, "efficiency_of_an_ideal_solar_cell_0.5_μm_thick_by_direct_absorption_percent": 28.7}, "structure": {"cell": {"a": 5.893, "b": 5.772, "c": 7.216, "beta": 100.89}, "sites": [["Ag", "4c", 0.25, 0.25, 0], ["Cl", "4e", 0, 0.5348, 0.25], ["F", "4a", 0, 0, 0]], "relaxed_in": "r²SCAN", "starting_structure": "a calculated one from the Open Quantum Materials Database"}, "ground_state": {"method": "r²SCAN", "program": "dft", "energy_above_hull_meV_per_atom": 4, "magnetic_order": "antiferromagnetic"}, "notes_on_the_results": {"notes": ["Every transition is moved up by 1.44 eV, which makes the least direct gap 1.67 eV, as in HSE06. The band gap in HSE06 is 1.65 eV, and without phonons nothing is absorbed between the two.", "The transition across r²SCAN's least direct gap is weak: its Kane energy 2|p|²/m is 0.44 eV, as a mean over polarisations. No transition at that point up to 3.0 eV higher has a mean Kane energy of 1 eV.", "Some polarisation reaches 1 per μm at 1.67 eV, and at 1.80 eV all of them do, a spread of 0.13 eV. The first polarisation lies along b and the last at 5° from c, 90° apart.", "Up to 9 eV, the mean ε₂, smoothed by 0.1 eV, has peaks of 67 at 1.9 eV, 3.5 at 3.5 eV and 3.6 at 4.0 eV.", "Light of 589 nm lies above the direct gap, so the index there is the real part of a complex one, which we haven't tested and which can change fast with the wavelength. The mean index doesn't rise from 656 nm to 486, where it is 7.78 and 1.32, so it has no Abbe number.", "The mean indices, the absorption, its onsets and the efficiency are from n and k averaged over the three principal polarisations, whose permittivities are the eigenvalues of the complex tensor. The electronic permittivity is the mean of those eigenvalues in the static limit, and so needn't be the mean index squared. At 589 nm the three polarisations have indices of 1.88, 2.28 and 2.67, and coefficients 4πk/λ of 137, 132 and 12 per μm. The principal polarisations aren't all linear here, so their indices differ from those of linear ones, which give the birefringence. The onsets that are given for single polarisations are for linear ones, which needn't be these. Where the polarisations differ much, a real film or powder can be far from their mean, depending on its grains' size and orientation. For the first polarisation, ε₁ is negative, and a flat face would reflect 85% of the light, so the coefficient says how fast light dies away inside the crystal, and not how much of a beam is absorbed. For the second polarisation, ε₁ is negative, and a flat face would reflect 81% of the light, so the coefficient says how fast light dies away inside the crystal, and not how much of a beam is absorbed. Strong transitions at lower photon energies push at least one polarisation's ε₁ near or below zero there. Local fields and those transitions' lifetimes would move and weaken that resonance, so the values at this wavelength are only rough.", "Sunlight (AM1.5G) offers 24.1 mA/cm² above the band gap of 1.65 eV, of which a film 500 nm thick on a mirror, with no reflection at its front, absorbs 23.1. With only the radiative loss of a perfect absorber with that gap, a film's efficiency would be 28.7%. That is as uncertain as the absorption near the edge.", "The shift exceeds the gap that it corrects, so the strength of the absorption near the edge is uncertain. Where that absorption is strong, the index is uncertain too, even at long wavelengths. In a magnet one shift for all transitions is crude, and those within an ion's own shell, which colour many such crystals, are missing.", "The remaining notes are on the crystal's structure and ground state.", "In r²SCAN, a gap as narrow as this crystal's is often half the real one, or less."]}, "run_times": {"this_property": ["HSE06 single point with band energies (12 atoms, 30 k-points, bands at 11 k-points, spin-polarised): 48 s on 16 vCPUs (Intel Xeon).", "r²SCAN single point with independent-particle optics (12 atoms, 360 k-points, 113 bands, k·p interpolation between the k-points, spin-polarised): 36 s on 16 vCPUs (AMD EPYC).", "r²SCAN single point with independent-particle optics (12 atoms, 360 k-points, 1 k-point for the optics, 15 empty bands, spin-polarised): 33 s on 16 vCPUs (AMD EPYC).", "Together these used 31 vCPU-minutes."]}}